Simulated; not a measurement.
{"formula": "GdSI", "space_group": "Pmmn", "property": "band gap and magnetic moments under pressure", "method": {"name": "r²SCAN+rVV10, from cells of slightly less and more volume with the shape and atoms relaxed, at 0 K", "program": "dft", "known_error": "In our tests of r²SCAN on nine mostly stiff crystals without moments, the gap's dE/d ln V was on average 1.0 eV from the measured one and its dE/dP 7 meV per GPa, though a soft crystal's error per GPa can be many times that, and those tests say nothing of a magnet's slopes."}, "notes": ["Its molecules, chains or layers are only weakly bound to one another, so the modulus, and any slope per GPa, is rough.", "The slopes leave out spin–orbit coupling, which can change them.", "The remaining notes are on the crystal's structure and ground state.", "The gap in r²SCAN+rVV10 is typically 20 to 30% too narrow, by our tests.", "With spin–orbit coupling a gap in r²SCAN+rVV10 is usually too narrow, so it needn't be nearer the real one than the gap without.", "r²SCAN+rVV10 can choose the wrong magnetic order, or give one to a crystal that really has none."], "structure": {"origin_choice": 2, "cell": {"a": 4.232, "b": 5.376, "c": 9.202}, "sites": [["Gd", "2a", 0.25, 0.25, 0.1248], ["S", "2b", 0.25, 0.75, 0.0688], ["I", "2b", 0.25, 0.75, 0.6346]], "relaxed_in": "r²SCAN+rVV10", "starting_structure": "a calculated one from the Materials Project"}, "values": {"gap_slope_with_pressure_meV_per_GPa": -211, "gap_slope_with_log_volume_eV": 3.07, "least_direct_gap_slope_with_log_volume_eV": 2.56, "log_moment_slope_with_log_volume": 0.0, "hydrostatic_bulk_modulus_GPa": 14.5}, "ground_state": {"method": "r²SCAN+rVV10", "program": "dft", "energy_above_hull_meV_per_atom": 14, "band_gap_eV": 2.71, "band_gap_with_spin_orbit_eV": 2.57, "magnetic_order": "antiferromagnetic"}, "notes_on_the_results": {"notes": ["With 2% less and more volume (steps of 0.02 in ln V), and the shape and atoms relaxed, in the same magnetic order, the pressure changes by +0.32 and −0.27 GPa, which is a bulk modulus of 14.5 GPa. Each 1% of volume changes a by 0.10%, b by 0.01% and c by 0.89%.", "The r²SCAN+rVV10 gap changes by −63 meV when squeezed and by +60 meV when stretched, so dE/d ln V is 3.07 eV and dE/dP is −211.1 meV per GPa.", "The least direct gap changes by −52 meV when squeezed and by +50 meV when stretched, so its dE/d ln V is 2.56 eV and its dE/dP is −176.0 meV per GPa.", "The integral of the spin density's size, which is 2.38 μB per atom, changes by −0.01% when squeezed and by +0.01% when stretched, so d ln m/d ln V is 0.00.", "The remaining notes are on the crystal's structure and ground state.", "The crystal lies 14 meV per atom above another structure of this formula, one built by analogy with a form of SmSI, in space group R-3m."]}, "run_times": {"this_property": ["r²SCAN+rVV10 relaxation in a fixed cell, 7 runs (12 atoms, 108 k-points, spin-polarised): from 19 s (1 step) to 49 s (5 steps) on 16 vCPUs (AMD EPYC), summing to 3.8 min.", "r²SCAN+rVV10 single point with band energies, 3 runs (12 atoms, 108 k-points, spin-polarised): from 22 s (bands at 39 k-points) to 25 s (bands at 38 k-points) on 16 vCPUs (AMD EPYC), summing to 70 s.", "Together these used 79 vCPU-minutes."]}}